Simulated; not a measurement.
{"formula": "K3NpMo2O10", "space_group": "P-1", "property": "altermagnetism and spin splitting", "method": {"name": "r²SCAN", "program": "dft", "known_error": "Its classing of a given order agreed with a second analysis for all 137 antiferromagnets in our tests, so it is as sure as the calculated order and structure."}, "notes": ["These values belong to the calculated collinear order, which may well not be the real one, and another order would have others.", "The values leave out spin–orbit coupling.", "The remaining notes are on the crystal's structure and ground state.", "A partly filled 5f shell has several states in r²SCAN, and a calculation can end in one that is up to 0.1 eV per atom above the lowest, with another gap and another ranking of the magnetic orders.", "The moments on neptunium are the spins alone, without the orbital moment, which opposes the spin and is usually as large or larger. The real moments on neptunium, and their order, may be quite different, or they may vanish.", "r²SCAN puts the filled 5f levels of neptunium too high and the empty ones too low, so the real gap may be much wider than r²SCAN's, as it was by 1.5 to 2 eV in our tests of three dioxides.", "With spin–orbit coupling a gap in r²SCAN is usually too narrow, so it needn't be nearer the real one than the gap without.", "r²SCAN can choose the wrong magnetic order, or give one to a crystal that really has none."], "caution": "The crystal's structure or ground state is in some doubt; see the notes after the results.", "values": {"is_altermagnet": false, "largest_spin_moment_within_a_sphere_μB": 1.56}, "structure": {"cell": {"a": 7.391, "b": 7.904, "c": 10.303, "alpha": 91.33, "beta": 94.51, "gamma": 109.41}, "sites": [["K", "2i", 0.212, 0.3409, 0.2311], ["K", "2i", 0.268, 0.6218, 0.5954], ["K", "2i", 0.2809, 0.1178, 0.9299], ["Np", "2i", 0.1421, 0.797, 0.2614], ["Mo", "2i", 0.2505, 0.6108, 0.938], ["Mo", "2i", 0.3025, 0.1284, 0.5738], ["O", "2i", 0.0863, 0.383, 0.923], ["O", "2i", 0.0983, 0.5864, 0.3465], ["O", "2i", 0.1725, 0.1927, 0.6936], ["O", "2i", 0.1651, 0.7572, 0.846], ["O", "2i", 0.167, 0.9219, 0.4888], ["O", "2i", 0.1728, 1.0008, 0.171], ["O", "2i", 0.3187, 0.6933, 0.1041], ["O", "2i", 0.3664, 0.2993, 0.4643], ["O", "2i", 0.4615, 0.6143, 0.8717], ["O", "2i", 0.4855, 0.8951, 0.3479]], "relaxed_in": "r²SCAN", "starting_structure": "a calculated one from the Materials Project"}, "ground_state": {"method": "r²SCAN", "program": "dft", "energy_above_hull_meV_per_atom": 0, "magnetic_order": "antiferromagnetic", "kind_of_order_is_decided_in_this_method": false}, "notes_on_the_results": {"notes": ["In the calculated order, spins are opposed in all of the Np–Np pairs at 6.65 Å and in all at 6.78 Å. The real crystal's pattern can be another.", "It isn't an altermagnet, since an inversion takes one spin's atoms to the other's, which makes the two spins' bands the same at every k-point. None of the orders that were searched is one.", "The remaining notes are on the crystal's structure and ground state.", "The magnetic order is undecided, since the lowest states are too close to rank with confidence."]}}